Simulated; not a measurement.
{"formula": "AgAlS2", "space_group": "R-3m", "property": "band gap", "method": {"name": "HSE06, without phonons or spin–orbit coupling, but for the values that name the coupling", "program": "dft", "known_error": "In our tests on 80 compounds of Cu or Ag, HSE06 missed the measured gap by 0.35 eV on average, and was usually too narrow."}, "notes": ["HSE06's band edges were sought on its k-mesh, at points where the ground state's bands lie at or near their edges, and where its own levels pointed to a narrower gap. So a place that symmetry doesn't fix is usually taken from those bands, and is only rough.", "Coordinates of k are in the reciprocal axes of the conventional cell."], "structure": {"cell": {"a": 3.53, "c": 21.859}, "sites": [["Ag", "3a", 0, 0, 0], ["Al", "3b", 0, 0, 0.5], ["S", "6c", 0, 0, 0.108]], "relaxed_in": "r²SCAN", "starting_structure": "a calculated one from the Alexandria database"}, "values": {"band_gap_eV": 2.65, "gap_type": "indirect", "valence_top_at": "near k = (0, 0.12, 1.17)", "conduction_bottom_at": "zone-boundary point k = (0.5, 0, 0.5)", "least_direct_gap_eV": 3.17, "least_direct_gap_at": "near k = (0, 0.04, 0.07)", "band_gap_with_spin_orbit_eV": 2.64}, "measured": ["Measured on AgAlS2 (I-42d): band gap 3.13 eV (single crystal, room-temperature gap).", "Measured on AgAlS2 (chalcopyrite, I-42d): band gap 3.13 eV.", "Measured on AgAlS2 (I-42d): band gap 3.19 eV (the energy of the direct band-edge exciton, at 300 K, by thermoreflectance spectroscopy, on a single crystal).", "Measured on AgAlS2 (I-42d): band gap 3.19 eV (single crystal, 300 K, thermoreflectance)."], "ground_state": {"method": "r²SCAN", "program": "dft", "energy_above_hull_meV_per_atom": 57, "band_gap_eV": 2.16, "magnetic_order": "none"}, "notes_on_the_results": {"notes": ["The gap with spin–orbit coupling is HSE06's, less the 0.01 eV that the coupling takes from the gap in r²SCAN on this structure.", "The remaining notes are on the crystal's structure and ground state.", "The crystal lies 57 meV per atom above another structure of this formula, a measured one (COD 1509153) in space group I-42d."]}, "run_times": {"this_property": ["HSE06 single point with band energies (4 atoms, 196 k-points, bands at 5 k-points): 11 s on 16 vCPUs (AMD EPYC).", "r²SCAN+SOC single point with band energies (4 atoms, 196 k-points, with a search for the band edges over many further k-points): 6 s on 16 vCPUs (AMD EPYC).", "Together these used 4.5 vCPU-minutes.", "Of these, the runs added for a study of the band edges with spin–orbit coupling (methods run: r²SCAN+SOC) used 96 vCPU-seconds.", "A calculation may also rest on runs that weren't added for it."]}}